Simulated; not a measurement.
{"formula": "Tl2AgScF6", "space_group": "Fm-3m", "property": "Bader charges", "method": {"name": "r²SCAN, with Bader's analysis of the density", "program": "our DFT code", "known_error": "In our tests on over 100 crystals, our DFT code's and VASP's mean charges of an element differed by 0.01 e in the median, and by about 0.3 e at most, in perchlorates, where our DFT code's match a calculation with all the electrons."}, "notes": ["A Bader charge is not an oxidation state: in a salt it's usually smaller, and in an alloy it also counts how the atoms share the space.", "Our own script averages the atoms' charges, and gives any maximum of the density on a bond between two like atoms of a non-metal or metalloid to those atoms.", "The values leave out spin–orbit coupling.", "The remaining notes are on the crystal's structure and ground state.", "The crystal lies 7 meV per atom above another structure of this formula, one from OQMD in space group I4/m.", "r²SCAN puts Cu's and Ag's filled d levels too high, so such a compound's gap is typically 1 to 2 eV too narrow, and can close.", "With spin–orbit coupling a gap in r²SCAN is usually too narrow, so it needn't be nearer the real one than the gap without."], "values": {"mean_charges_e": {"Tl": 0.89, "Ag": 0.8, "Sc": 2.22, "F": -0.8}, "mean_basin_volumes_Å3": {"Tl": 28.8, "Ag": 18.0, "Sc": 7.9, "F": 14.5}}, "structure": {"cell": {"a": 8.803}, "sites": [["Tl", "8c", 0.25, 0.25, 0.25], ["Ag", "4a", 0, 0, 0], ["Sc", "4b", 0.5, 0.5, 0.5], ["F", "24e", 0.2718, 0, 0]], "relaxed_in": "r²SCAN", "starting_structure": "a calculated one from the Alexandria database"}, "ground_state": {"method": "r²SCAN", "program": "our DFT code", "energy_above_hull_meV_per_atom": 7, "magnetic_order": "none"}, "run_times": {"this_property": ["Our DFT code, r²SCAN single point with Bader charges (10 atoms, 6×6×6 k-mesh): 9 s on 4 vCPUs (Intel Xeon)."]}}